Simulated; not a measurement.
{"material": "amorphous Hf₇₀Cu₃₀", "nominal_atomic_percent": {"Cu": 30.0, "Hf": 70.0}, "how_its_cells_were_made": "The learned potential PET-MAD-S 1.6 cooled 6 melts of about 100 atoms (starting temperature 2300 to 2700 K) at 18 to 21 K/ps, with its pressure corrected to DFT's, to 45% of their starting temperature, and then to 300 K in a few ps. VASP, in r²SCAN at one k-point, without spin, then relaxed each glass's atoms and volume at 0 K. So fast a quench leaves more disorder than a real glass has, and the composition may really crystallise or unmix.", "cell": "Number 4 of 6. One cell's values scatter about the glass's.", "atoms_in_the_cell": {"Cu": 30, "Hf": 70}, "structure": {"method": "A learned potential's quench, relaxed in r²SCAN by VASP.", "cubic_cell_side_angstrom": 12.404, "positions_angstrom": {"Cu": [[7.6, 1.37, 9.76], [9.8, 3.27, 9.2], [0.33, 2.38, 9.97], [9.62, 0.08, 3.11], [8.31, 11.35, 11.07], [8.18, 1.06, 12.19], [6.28, 7.33, 11.47], [0.9, 5.3, 11.21], [9.18, 2.3, 5.02], [4.84, 8.17, 5.24], [8.22, 6.19, 12.16], [3.83, 9.9, 6.77], [5.87, 4.89, 12.31], [8.87, 10.47, 6.55], [5.31, 8.99, 0.93], [12.23, 0.82, 11.89], [5.93, 1.12, 7.7], [11.61, 2.83, 4.74], [5.96, 0.01, 10.85], [12.0, 5.33, 4.38], [4.2, 8.5, 9.15], [10.14, 2.34, 0.4], [4.26, 7.75, 2.92], [10.21, 7.63, 11.58], [7.12, 11.47, 8.73], [3.52, 5.47, 2.13], [8.16, 4.35, 1.35], [6.63, 7.86, 9.03], [10.02, 6.79, 4.77], [0.68, 7.85, 11.62]], "Hf": [[5.07, 2.53, 9.79], [2.11, 9.03, 5.07], [4.47, 12.31, 5.84], [4.08, 11.37, 0.53], [7.49, 7.9, 4.44], [8.28, 8.97, 0.42], [5.29, 5.57, 9.64], [2.72, 1.6, 7.73], [10.24, 0.88, 10.3], [1.1, 11.44, 0.64], [6.43, 6.65, 1.84], [5.69, 1.84, 0.29], [10.79, 11.23, 8.16], [12.32, 10.89, 3.43], [11.42, 7.83, 9.31], [12.12, 7.87, 3.58], [2.47, 9.65, 11.02], [3.99, 11.49, 8.96], [1.54, 9.34, 8.19], [0.47, 3.16, 0.22], [10.26, 4.47, 6.37], [6.74, 6.31, 6.87], [11.37, 8.96, 1.09], [1.19, 11.67, 6.6], [5.32, 0.72, 3.1], [11.5, 10.31, 10.94], [3.44, 3.96, 12.24], [2.2, 6.19, 4.35], [5.85, 9.82, 10.9], [10.74, 4.08, 2.46], [6.41, 9.53, 6.97], [11.77, 1.8, 7.54], [0.25, 6.85, 6.77], [2.74, 1.55, 1.62], [7.53, 3.7, 8.04], [1.99, 6.78, 9.49], [8.66, 0.96, 7.36], [2.53, 3.98, 9.38], [7.84, 3.6, 11.18], [2.17, 8.85, 1.75], [9.32, 7.7, 7.05], [11.51, 9.51, 5.93], [4.54, 4.0, 7.2], [1.37, 1.19, 4.68], [9.46, 9.8, 3.26], [8.79, 6.07, 9.49], [9.55, 6.77, 2.07], [0.55, 6.13, 1.28], [5.44, 10.09, 3.54], [11.96, 1.29, 2.38], [10.13, 11.71, 0.78], [3.7, 6.99, 12.3], [5.12, 5.66, 4.6], [8.0, 4.96, 4.19], [1.35, 3.74, 2.97], [1.19, 4.09, 6.38], [3.56, 6.89, 7.05], [2.81, 11.36, 3.29], [6.41, 2.53, 5.29], [0.94, 12.02, 9.57], [5.57, 3.73, 2.51], [8.05, 1.98, 2.49], [7.51, 11.96, 4.77], [7.11, 11.53, 1.38], [2.76, 1.21, 11.12], [10.79, 0.1, 5.36], [10.59, 5.03, 11.8], [11.86, 4.81, 8.9], [8.74, 9.31, 9.56], [3.57, 2.88, 4.64]]}}, "density": {"method": "The volume that VASP's r²SCAN gave after the learned potential's quench.", "known_error": "Against 31 measured amorphous metals it was 3% high on average, and its root-mean-square error in a change was 9%.", "g_per_cm3": 12.5}, "resistivity": {"method": "Calculated by the Kubo–Greenwood formula, in r²SCAN without spin, by our plane-wave PAW DFT code, at 500 eV on a shifted 3×3×3 mesh. The formula's delta function is broadened to a half-width of 0.1 eV at 1/e of its height. The conductivity is averaged over the axes. The structure is VASP's relaxed one, with no thermal motion, so the temperature enters only by the Fermi function. Spin–orbit coupling, localisation beyond the cell, and a real sample's impurities, voids and surfaces are left out.", "known_error": "It narrowly missed our bar on 93 measured amorphous metals with under 40% of Mn, Fe and Co. It was about 10% low on average, and the root-mean-square error of the logarithm was 26% (32% among films), against 53% for one constant. By a split made afterwards, the 71 that are based on transition metals give 21% against 28%, with 83% of clearly different pairs in the right order, where our bar is 85%. All ten that measure over 300 µΩ cm came out at 0.4 to 0.7 of that. Only one of the 93 held nitrogen, and none was a boride or phosphide of an early transition metal.", "at_300_k_microohm_cm": 179.0, "at_other_broadenings_microohm_cm": {"0.05 eV": 185.0, "0.2 eV": 174.0, "0.4 eV": 168.0}, "notes_on_the_results": {"cautions": ["Among the checked alloys that were calculated at 100 to 200 µΩ cm, one constant did as well as this method (22%), so a small difference from another such alloy may not be real."]}}, "density_of_states": {"method": "Our sums over the same levels, in r²SCAN without spin, by our plane-wave PAW DFT code, each broadened by exp(−x²/s²) with s = 0.15 eV, and counting both spins.", "known_error": "It wasn't checked against measurements. A measured Sommerfeld coefficient is larger than the bare one, by the electrons' coupling to vibrations and spins.", "at_the_fermi_level_per_ev_and_atom": 0.89}, "run_times": ["r²SCAN ground state and Kubo–Greenwood sums in our DFT code (100 atoms): 808 s on 16 vCPUs (AMD EPYC)."]}